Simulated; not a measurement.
{"formula": "ScAlPo3", "space_group": "Ama2", "property": "Bader charges", "method": {"name": "r²SCAN+rVV10, with Bader's analysis of the density", "program": "our DFT code", "known_error": "In our tests on over 100 crystals, our DFT code's and VASP's mean charges of an element differed by 0.01 e in the median, and by about 0.3 e at most, in perchlorates, where our DFT code's match a calculation with all the electrons."}, "notes": ["Sites are numbered by element in the order of the structure's list, and are given only where an element's atoms differ by 0.05 e or more.", "A Bader charge is not an oxidation state: in a salt it's usually smaller, and in an alloy it also counts how the atoms share the space.", "Our own script averages the atoms' charges, and gives any maximum of the density on a bond between two like atoms of a non-metal or metalloid to those atoms.", "The values leave out spin–orbit coupling.", "The remaining notes are on the crystal's structure and ground state.", "Nearly all the compounds of Po from which the hull is built are copies of like elements' compounds, so a missing competing phase is likelier than usual.", "Without spin–orbit coupling, the gap in r²SCAN+rVV10 of a compound of Pb, Bi or Po can be far wider than the real one, as it is in PbTe and Bi₂Te₃.", "With spin–orbit coupling a gap in r²SCAN+rVV10 is usually too narrow, so it needn't be nearer the real one than the gap without."], "structure": {"cell": {"a": 4.261, "b": 23.741, "c": 7.05}, "sites": [["Sc", "4b", 0.25, 0.1693, 0], ["Al", "4b", 0.25, 0.3709, 0.0851], ["Po", "4b", 0.25, 0.0706, 0.734], ["Po", "4b", 0.25, 0.2695, 0.2694], ["Po", "4b", 0.25, 0.392, 0.7111]], "relaxed_in": "r²SCAN+rVV10", "starting_structure": "a guess, made by putting other elements into another crystal's structure, with its cell estimated from like compounds, by learned potentials and a fit to DFT's volumes"}, "values": {"mean_charges_e": {"Sc": 1.63, "Al": 1.75, "Po": -1.13}, "charges_of_unlike_sites_e": {"Po1": -1.11, "Po2": -1.18, "Po3": -1.08}, "mean_basin_volumes_Å3": {"Sc": 12.6, "Al": 11.0, "Po": 50.2}}, "ground_state": {"method": "r²SCAN+rVV10", "program": "our DFT code", "energy_above_hull_meV_per_atom": 26, "magnetic_order": "none"}, "notes_on_the_results": {"notes": ["The basins leave out 2% of the cell, where the density is under 0.001 electrons per bohr³.", "The remaining notes are on the crystal's structure and ground state.", "Spin–orbit coupling takes the ground state's density of states at the Fermi level from 0.00 to 0.07 per eV per atom."]}, "run_times": {"this_property": ["Our DFT code, r²SCAN+rVV10 single point with Bader charges (10 atoms, 112 k-points): 2.1 min on 4 vCPUs (Intel Xeon)."]}}